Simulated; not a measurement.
{"formula": "TiNiSn", "space_group": "F-43m", "property": "the elastic constants, and the bulk, shear and Young's moduli", "method": {"name": "small strains, starting from the crystal as relaxed in vdW-DF2", "program": "VASP 6.6.1", "run_in": "vdW-DF2", "as_run": ["VASP strained the relaxed crystal, in vdW-DF2."], "in_general": "The cell is strained slightly along each independent direction, its atoms are relaxed, and the elastic constants are read from the stresses, in the ground state's own method and magnetic order. The moduli are Hill's means for a dense polycrystal at 0 K. They say how a perfect crystal gives at first, and nothing of when it yields or breaks. Our DFT code, VASP or ABINIT gives the forces and stresses, and our own scripts fit the constants to them. Outside our DFT code they also relax the atoms, and they correct VASP's stress for its cutoff."}, "notes": ["VASP strained the relaxed crystal, in vdW-DF2."], "values": {"bulk_modulus_in_GPa": 102, "shear_modulus_in_GPa": 54, "Young's_modulus_in_GPa": 137}, "structure": {"cell": {"a": 6.086}, "sites": [["Ti", "4a", 0, 0, 0], ["Ni", "4c", 0.25, 0.25, 0.25], ["Sn", "4b", 0.5, 0.5, 0.5]], "relaxed_in": "vdW-DF2", "starting_structure": "a calculated one from the Materials Project"}, "notes_on_the_results": {"notes": ["Elastic constants in GPa (atoms relaxed under strains of about 1%): C₁₁ = 174, C₁₂ = 66.5, C₄₄ = 53.5.", "A polycrystal, by Hill's mean: bulk modulus 102 GPa, shear modulus 53.7 GPa, Young's modulus 137 GPa, Poisson's ratio 0.28."]}, "run_times": {"this_calculation": ["The learned potential PET-OMat, finite-difference Hessian to precondition DFT's relaxation, 2 runs (3 atoms): 11 to 12 s each on 4 vCPUs (AMD EPYC).", "VASP, vdW-DF2 relaxation in a fixed cell for the elastic constants, 2 runs (3 atoms, 17×17×17 k-mesh, 2 steps): 5.8 to 6.2 min each on 16 vCPUs (AMD EPYC).", "Together these used 3.2 vCPU-hours."]}}